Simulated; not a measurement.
{"formula": "MgCuSi", "space_group": "P4/nmm", "property": "plasma frequency and Fermi velocity", "method": {"name": "r²SCAN", "program": "The DFT code and BoltzTraP2 26.3.1", "known_error": "In our tests on 28 metals, its plasma frequencies missed the measured ones by 13% in the median and were mostly too high, most of all in the magnets Fe and FeSn, at 1.7 and 2.6 times the measured."}, "notes": ["BoltzTraP2 interpolated the bands from 220 irreducible k-points. The sums over the Fermi surface are at 300 K, without spin–orbit coupling. The plasma frequency is Drude's, unscreened. All electrons are taken to have one mean free path λ, which isn't calculated. Correlations that make electrons heavier are left out."], "values": {"plasma_frequency_eV": 6.17, "rms_fermi_velocity_1e5_m_per_s": 8.98, "resistivity_times_mean_free_path_1e-16_ohm_m2": 12.0, "lowest_plasma_frequency_eV": 4.85, "highest_plasma_frequency_eV": 6.73, "resistivity_times_mean_free_path_along_best_axis_1e-16_ohm_m2": 10.3, "resistivity_times_mean_free_path_along_worst_axis_1e-16_ohm_m2": 18.2}, "structure": {"origin_choice": 2, "cell": {"a": 3.904, "c": 6.167}, "sites": [["Mg", "2c", 0.25, 0.25, 0.3294], ["Cu", "2a", 0.75, 0.25, 0], ["Si", "2c", 0.25, 0.25, 0.7692]], "relaxed_in": "r²SCAN", "starting_structure": "a calculated one from the Alexandria database"}, "ground_state": {"method": "r²SCAN", "program": "dft", "energy_above_hull_meV_per_atom": 38, "magnetic_order": "none"}, "notes_on_the_results": {"notes": ["The plasma frequency is 6.73 eV in the ab plane and 4.85 along c, with a root mean square of 6.17. On their own k-mesh, these sums have 0.28 states per eV and atom at the Fermi level.", "The resistivity times λ is 10.3 × 10⁻¹⁶ Ω m² in the ab plane and 18.2 along c, with a harmonic mean of 12.0."]}, "run_times": {"this_property": ["r²SCAN single point with band energies, 3 runs (6 atoms, 490 k-points): from 9 s (bands at 84 k-points) to 14 s (bands at 320 k-points) on 4 vCPUs (AMD EPYC), summing to 33 s.", "BoltzTraP2, band interpolation and Boltzmann transport, 2 runs (6 atoms, 4 bands): 11 s (84 irreducible k-points) and 15 s (220 irreducible k-points) on 4 vCPUs (AMD EPYC).", "Together these used 3.9 vCPU-minutes."]}}